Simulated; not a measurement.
{"series": "A molecule breaks one of a surface atom's bonds (the etchant: HF; the surface: Ge(111), with one H on each top Ge atom; the site: 1; the bond: to H; the atom's end groups: H; the atom's bonds to the solid: 3)", "what_changes": "the proton's relay", "about": "These values are gathered from the members' own records, and the series may have further members that aren't given here. A pair of members is compared in the methods that have both. The methods disagree on it if two put it in opposite orders, each by more than any stated margin, and it's otherwise too close to tell if one is within that margin. Signs are counted likewise. A percentage is null where the mean size is within the margin. Agreement between methods doesn't show that they're right.", "quantities": [{"quantity": "the barrier from the lowest earlier minimum on the surface to the saddle, in eV", "methods_and_checks": ["Plane-wave PAW DFT on slabs in VASP 6.6.1, with no zero-point terms. A learned potential proposed the structures, r²SCAN+rVV10 converged them, and any other method is a single point on those. Where 17 saddles from the same search were set against experiments, mostly for small molecules on silicon and metals, r²SCAN+rVV10's energy from the gas was off by 0.38 eV on average (70% of their mean size), and too low in 16. Against seven measured activation energies of eliminations from silanes, halodisilanes and germanes in the gas, r²SCAN+rVV10 with zero-point terms was off by 0.18 eV on average (8%), and missed our mark on the changes between like reactions (0.28 eV off, or about 100% of their mean size). On those molecules ωB97M-V (7%) and CCSD(T) (5%) met our marks. The highest step of one atom's removal didn't predict the measured activation energies of eight whole etches of Si and SiO₂, and missed our mark. Three of those, all by halogens or their atoms, had a stage for which no path to a stable product was found, and the other five were off by 0.8 eV on average (about 80%). These checks, and any counts of repeated searches, are from calculations in our DFT code, another code. The quickest 26 of 28 steps that were searched afresh in both codes had the same sort of outcome, though in one a search found only a part of the path. Their r²SCAN+rVV10 barriers and other energies differed by a mean 0.018 eV (under 2%), and by at most 0.05 eV but for two reaction energies (0.13 and 0.28 eV), whose searches probably found different products. The other 2 weren't compared. RPBE has no dispersion term, so can put a state that dispersion binds, as it does a large adsorbed molecule, far too high. The methods' agreement is therefore also counted without it. A value “on a cluster” is a hybrid's on the slab, corrected to the named method on a cluster that is cut from it, and so isn't independent of that hybrid's."], "members": [{"member": "HF", "r²SCAN+rVV10": 1.19, "CCSD(T) on a cluster": 1.72, "HSE06-D3(BJ)": 1.41, "rev-vdW-DF2": 1.02, "RPBE": 1.27, "ωB97M-V on a cluster": 1.46}, {"member": "H₂O", "r²SCAN+rVV10": 1.36, "CCSD(T) on a cluster": 1.91, "HSE06-D3(BJ)": 1.59, "rev-vdW-DF2": 1.23, "RPBE": 1.46, "ωB97M-V on a cluster": 1.73}, {"member": "NH₃", "r²SCAN+rVV10": 1.22, "CCSD(T) on a cluster": 1.64, "HSE06-D3(BJ)": 1.38, "rev-vdW-DF2": 1.14, "RPBE": 1.32, "ωB97M-V on a cluster": 1.51}, {"member": "none", "r²SCAN+rVV10": 1.38, "CCSD(T) on a cluster": 1.77, "HSE06-D3(BJ)": 1.56, "rev-vdW-DF2": 1.25, "RPBE": 1.41, "ωB97M-V on a cluster": 1.58}], "agreement": {"margin": 0.03, "all methods but CCSD(T) on a cluster and RPBE and ωB97M-V on a cluster": {"on_each_member's_sign": {"agree": 4, "disagree": 0}, "on_each_pair's_order": {"agree": 4, "disagree": 0, "too_close_to_tell": 2}}, "all methods": {"on_each_member's_sign": {"agree": 4, "disagree": 0}, "on_each_pair's_order": {"agree": 4, "disagree": 1, "too_close_to_tell": 1}}, "HSE06-D3(BJ) against r²SCAN+rVV10": {"on_each_member's_sign": {"agree": 4, "disagree": 0}, "on_each_pair's_order": {"agree": 4, "disagree": 0, "too_close_to_tell": 2}, "mean_difference": 0.198, "mean_absolute_difference_as_percent_of_the_mean_size": 15.3, "mean_absolute_difference_in_changes_between_members_as_percent_of_their_mean_size": 35.2}, "rev-vdW-DF2 against r²SCAN+rVV10": {"on_each_member's_sign": {"agree": 4, "disagree": 0}, "on_each_pair's_order": {"agree": 4, "disagree": 0, "too_close_to_tell": 2}, "mean_difference": -0.128, "mean_absolute_difference_as_percent_of_the_mean_size": 9.9, "mean_absolute_difference_in_changes_between_members_as_percent_of_their_mean_size": 38.0}, "CCSD(T) on a cluster against r²SCAN+rVV10": {"on_each_member's_sign": {"agree": 4, "disagree": 0}, "on_each_pair's_order": {"agree": 4, "disagree": 0, "too_close_to_tell": 2}, "mean_difference": 0.472, "mean_absolute_difference_as_percent_of_the_mean_size": 36.7, "mean_absolute_difference_in_changes_between_members_as_percent_of_their_mean_size": 83.1}, "RPBE against r²SCAN+rVV10": {"on_each_member's_sign": {"agree": 4, "disagree": 0}, "on_each_pair's_order": {"agree": 4, "disagree": 0, "too_close_to_tell": 2}, "mean_difference": 0.0775, "mean_absolute_difference_as_percent_of_the_mean_size": 6.0, "mean_absolute_difference_in_changes_between_members_as_percent_of_their_mean_size": 32.4}, "ωB97M-V on a cluster against r²SCAN+rVV10": {"on_each_member's_sign": {"agree": 4, "disagree": 0}, "on_each_pair's_order": {"agree": 4, "disagree": 0, "too_close_to_tell": 2}, "mean_difference": 0.283, "mean_absolute_difference_as_percent_of_the_mean_size": 21.9, "mean_absolute_difference_in_changes_between_members_as_percent_of_their_mean_size": 74.6}}}, {"quantity": "the largest rise on the whole way from the reactants to the products, any desorption included, in eV", "methods_and_checks": ["Plane-wave PAW DFT on slabs in VASP 6.6.1, with no zero-point terms. A learned potential proposed the structures, r²SCAN+rVV10 converged them, and any other method is a single point on those. Where 17 saddles from the same search were set against experiments, mostly for small molecules on silicon and metals, r²SCAN+rVV10's energy from the gas was off by 0.38 eV on average (70% of their mean size), and too low in 16. Against seven measured activation energies of eliminations from silanes, halodisilanes and germanes in the gas, r²SCAN+rVV10 with zero-point terms was off by 0.18 eV on average (8%), and missed our mark on the changes between like reactions (0.28 eV off, or about 100% of their mean size). On those molecules ωB97M-V (7%) and CCSD(T) (5%) met our marks. The highest step of one atom's removal didn't predict the measured activation energies of eight whole etches of Si and SiO₂, and missed our mark. Three of those, all by halogens or their atoms, had a stage for which no path to a stable product was found, and the other five were off by 0.8 eV on average (about 80%). These checks, and any counts of repeated searches, are from calculations in our DFT code, another code. The quickest 26 of 28 steps that were searched afresh in both codes had the same sort of outcome, though in one a search found only a part of the path. Their r²SCAN+rVV10 barriers and other energies differed by a mean 0.018 eV (under 2%), and by at most 0.05 eV but for two reaction energies (0.13 and 0.28 eV), whose searches probably found different products. The other 2 weren't compared. RPBE has no dispersion term, so can put a state that dispersion binds, as it does a large adsorbed molecule, far too high. The methods' agreement is therefore also counted without it. A value “on a cluster” is a hybrid's on the slab, corrected to the named method on a cluster that is cut from it, and so isn't independent of that hybrid's."], "members": [{"member": "HF", "r²SCAN+rVV10": 1.19, "CCSD(T) on a cluster": 1.72, "HSE06-D3(BJ)": 1.41, "rev-vdW-DF2": 1.02, "RPBE": 1.27, "ωB97M-V on a cluster": 1.46}, {"member": "H₂O", "r²SCAN+rVV10": 1.36, "CCSD(T) on a cluster": 1.91, "HSE06-D3(BJ)": 1.59, "rev-vdW-DF2": 1.23, "RPBE": 1.46, "ωB97M-V on a cluster": 1.73}, {"member": "NH₃", "r²SCAN+rVV10": 1.22, "CCSD(T) on a cluster": 1.64, "HSE06-D3(BJ)": 1.38, "rev-vdW-DF2": 1.14, "RPBE": 1.32, "ωB97M-V on a cluster": 1.51}, {"member": "none", "r²SCAN+rVV10": 1.38, "CCSD(T) on a cluster": 1.77, "HSE06-D3(BJ)": 1.56, "rev-vdW-DF2": 1.25, "RPBE": 1.41, "ωB97M-V on a cluster": 1.58}], "agreement": {"margin": 0.03, "all methods but CCSD(T) on a cluster and RPBE and ωB97M-V on a cluster": {"on_each_member's_sign": {"agree": 4, "disagree": 0}, "on_each_pair's_order": {"agree": 4, "disagree": 0, "too_close_to_tell": 2}}, "all methods": {"on_each_member's_sign": {"agree": 4, "disagree": 0}, "on_each_pair's_order": {"agree": 4, "disagree": 1, "too_close_to_tell": 1}}, "HSE06-D3(BJ) against r²SCAN+rVV10": {"on_each_member's_sign": {"agree": 4, "disagree": 0}, "on_each_pair's_order": {"agree": 4, "disagree": 0, "too_close_to_tell": 2}, "mean_difference": 0.198, "mean_absolute_difference_as_percent_of_the_mean_size": 15.3, "mean_absolute_difference_in_changes_between_members_as_percent_of_their_mean_size": 35.2}, "rev-vdW-DF2 against r²SCAN+rVV10": {"on_each_member's_sign": {"agree": 4, "disagree": 0}, "on_each_pair's_order": {"agree": 4, "disagree": 0, "too_close_to_tell": 2}, "mean_difference": -0.128, "mean_absolute_difference_as_percent_of_the_mean_size": 9.9, "mean_absolute_difference_in_changes_between_members_as_percent_of_their_mean_size": 38.0}, "CCSD(T) on a cluster against r²SCAN+rVV10": {"on_each_member's_sign": {"agree": 4, "disagree": 0}, "on_each_pair's_order": {"agree": 4, "disagree": 0, "too_close_to_tell": 2}, "mean_difference": 0.472, "mean_absolute_difference_as_percent_of_the_mean_size": 36.7, "mean_absolute_difference_in_changes_between_members_as_percent_of_their_mean_size": 83.1}, "RPBE against r²SCAN+rVV10": {"on_each_member's_sign": {"agree": 4, "disagree": 0}, "on_each_pair's_order": {"agree": 4, "disagree": 0, "too_close_to_tell": 2}, "mean_difference": 0.0775, "mean_absolute_difference_as_percent_of_the_mean_size": 6.0, "mean_absolute_difference_in_changes_between_members_as_percent_of_their_mean_size": 32.4}, "ωB97M-V on a cluster against r²SCAN+rVV10": {"on_each_member's_sign": {"agree": 4, "disagree": 0}, "on_each_pair's_order": {"agree": 4, "disagree": 0, "too_close_to_tell": 2}, "mean_difference": 0.283, "mean_absolute_difference_as_percent_of_the_mean_size": 21.9, "mean_absolute_difference_in_changes_between_members_as_percent_of_their_mean_size": 74.6}}}, {"quantity": "the saddle's energy from the gas, in eV", "methods_and_checks": ["Plane-wave PAW DFT on slabs in VASP 6.6.1, with no zero-point terms. A learned potential proposed the structures, r²SCAN+rVV10 converged them, and any other method is a single point on those. Where 17 saddles from the same search were set against experiments, mostly for small molecules on silicon and metals, r²SCAN+rVV10's energy from the gas was off by 0.38 eV on average (70% of their mean size), and too low in 16. Against seven measured activation energies of eliminations from silanes, halodisilanes and germanes in the gas, r²SCAN+rVV10 with zero-point terms was off by 0.18 eV on average (8%), and missed our mark on the changes between like reactions (0.28 eV off, or about 100% of their mean size). On those molecules ωB97M-V (7%) and CCSD(T) (5%) met our marks. The highest step of one atom's removal didn't predict the measured activation energies of eight whole etches of Si and SiO₂, and missed our mark. Three of those, all by halogens or their atoms, had a stage for which no path to a stable product was found, and the other five were off by 0.8 eV on average (about 80%). These checks, and any counts of repeated searches, are from calculations in our DFT code, another code. The quickest 26 of 28 steps that were searched afresh in both codes had the same sort of outcome, though in one a search found only a part of the path. Their r²SCAN+rVV10 barriers and other energies differed by a mean 0.018 eV (under 2%), and by at most 0.05 eV but for two reaction energies (0.13 and 0.28 eV), whose searches probably found different products. The other 2 weren't compared. RPBE has no dispersion term, so can put a state that dispersion binds, as it does a large adsorbed molecule, far too high. The methods' agreement is therefore also counted without it. A value “on a cluster” is a hybrid's on the slab, corrected to the named method on a cluster that is cut from it, and so isn't independent of that hybrid's."], "members": [{"member": "HF", "r²SCAN+rVV10": 0.62, "CCSD(T) on a cluster": 1.32, "HSE06-D3(BJ)": 0.93, "rev-vdW-DF2": 0.53, "RPBE": 1.16, "ωB97M-V on a cluster": 1.03}, {"member": "H₂O", "r²SCAN+rVV10": 0.65, "CCSD(T) on a cluster": 1.36, "HSE06-D3(BJ)": 0.95, "rev-vdW-DF2": 0.59, "RPBE": 1.29, "ωB97M-V on a cluster": 1.12}, {"member": "NH₃", "r²SCAN+rVV10": 0.32, "CCSD(T) on a cluster": 0.93, "HSE06-D3(BJ)": 0.56, "rev-vdW-DF2": 0.3, "RPBE": 1.0, "ωB97M-V on a cluster": 0.74}, {"member": "none", "r²SCAN+rVV10": 1.21, "CCSD(T) on a cluster": 1.68, "HSE06-D3(BJ)": 1.42, "rev-vdW-DF2": 1.1, "RPBE": 1.43, "ωB97M-V on a cluster": 1.46}], "agreement": {"margin": 0.03, "all methods but CCSD(T) on a cluster and RPBE and ωB97M-V on a cluster": {"on_each_member's_sign": {"agree": 4, "disagree": 0}, "on_each_pair's_order": {"agree": 5, "disagree": 0, "too_close_to_tell": 1}}, "all methods": {"on_each_member's_sign": {"agree": 4, "disagree": 0}, "on_each_pair's_order": {"agree": 5, "disagree": 0, "too_close_to_tell": 1}}, "HSE06-D3(BJ) against r²SCAN+rVV10": {"on_each_member's_sign": {"agree": 4, "disagree": 0}, "on_each_pair's_order": {"agree": 5, "disagree": 0, "too_close_to_tell": 1}, "mean_difference": 0.265, "mean_absolute_difference_as_percent_of_the_mean_size": 37.9, "mean_absolute_difference_in_changes_between_members_as_percent_of_their_mean_size": 13.3}, "rev-vdW-DF2 against r²SCAN+rVV10": {"on_each_member's_sign": {"agree": 4, "disagree": 0}, "on_each_pair's_order": {"agree": 5, "disagree": 0, "too_close_to_tell": 1}, "mean_difference": -0.07, "mean_absolute_difference_as_percent_of_the_mean_size": 10.0, "mean_absolute_difference_in_changes_between_members_as_percent_of_their_mean_size": 11.1}, "CCSD(T) on a cluster against r²SCAN+rVV10": {"on_each_member's_sign": {"agree": 4, "disagree": 0}, "on_each_pair's_order": {"agree": 5, "disagree": 0, "too_close_to_tell": 1}, "mean_difference": 0.623, "mean_absolute_difference_as_percent_of_the_mean_size": 88.9, "mean_absolute_difference_in_changes_between_members_as_percent_of_their_mean_size": 30.0}, "RPBE against r²SCAN+rVV10": {"on_each_member's_sign": {"agree": 4, "disagree": 0}, "on_each_pair's_order": {"agree": 5, "disagree": 0, "too_close_to_tell": 1}, "mean_difference": 0.52, "mean_absolute_difference_as_percent_of_the_mean_size": 74.3, "mean_absolute_difference_in_changes_between_members_as_percent_of_their_mean_size": 54.8}, "ωB97M-V on a cluster against r²SCAN+rVV10": {"on_each_member's_sign": {"agree": 4, "disagree": 0}, "on_each_pair's_order": {"agree": 5, "disagree": 0, "too_close_to_tell": 1}, "mean_difference": 0.388, "mean_absolute_difference_as_percent_of_the_mean_size": 55.4, "mean_absolute_difference_in_changes_between_members_as_percent_of_their_mean_size": 24.8}}}, {"quantity": "the adsorption energy, in eV", "methods_and_checks": ["Plane-wave PAW DFT on slabs in VASP 6.6.1, with no zero-point terms. A learned potential proposed the structures, r²SCAN+rVV10 converged them, and any other method is a single point on those. Where 17 saddles from the same search were set against experiments, mostly for small molecules on silicon and metals, r²SCAN+rVV10's energy from the gas was off by 0.38 eV on average (70% of their mean size), and too low in 16. Against seven measured activation energies of eliminations from silanes, halodisilanes and germanes in the gas, r²SCAN+rVV10 with zero-point terms was off by 0.18 eV on average (8%), and missed our mark on the changes between like reactions (0.28 eV off, or about 100% of their mean size). On those molecules ωB97M-V (7%) and CCSD(T) (5%) met our marks. The highest step of one atom's removal didn't predict the measured activation energies of eight whole etches of Si and SiO₂, and missed our mark. Three of those, all by halogens or their atoms, had a stage for which no path to a stable product was found, and the other five were off by 0.8 eV on average (about 80%). These checks, and any counts of repeated searches, are from calculations in our DFT code, another code. The quickest 26 of 28 steps that were searched afresh in both codes had the same sort of outcome, though in one a search found only a part of the path. Their r²SCAN+rVV10 barriers and other energies differed by a mean 0.018 eV (under 2%), and by at most 0.05 eV but for two reaction energies (0.13 and 0.28 eV), whose searches probably found different products. The other 2 weren't compared. RPBE has no dispersion term, so can put a state that dispersion binds, as it does a large adsorbed molecule, far too high. The methods' agreement is therefore also counted without it. A value “on a cluster” is a hybrid's on the slab, corrected to the named method on a cluster that is cut from it, and so isn't independent of that hybrid's."], "members": [{"member": "HF", "r²SCAN+rVV10": -0.56, "CCSD(T) on a cluster": -0.39, "HSE06-D3(BJ)": -0.48, "rev-vdW-DF2": -0.5, "RPBE": -0.11, "ωB97M-V on a cluster": -0.43}, {"member": "H₂O", "r²SCAN+rVV10": -0.72, "CCSD(T) on a cluster": -0.55, "HSE06-D3(BJ)": -0.63, "rev-vdW-DF2": -0.64, "RPBE": -0.17, "ωB97M-V on a cluster": -0.61}, {"member": "NH₃", "r²SCAN+rVV10": -0.9, "CCSD(T) on a cluster": -0.71, "HSE06-D3(BJ)": -0.83, "rev-vdW-DF2": -0.85, "RPBE": -0.32, "ωB97M-V on a cluster": -0.77}, {"member": "none", "r²SCAN+rVV10": -0.17, "CCSD(T) on a cluster": -0.09, "HSE06-D3(BJ)": -0.14, "rev-vdW-DF2": -0.15, "RPBE": 0.02, "ωB97M-V on a cluster": -0.11}], "agreement": {"margin": 0.03, "all methods but CCSD(T) on a cluster and RPBE and ωB97M-V on a cluster": {"on_each_member's_sign": {"agree": 4, "disagree": 0}, "on_each_pair's_order": {"agree": 6, "disagree": 0}}, "all methods": {"on_each_member's_sign": {"agree": 3, "disagree": 0, "too_close_to_tell": 1}, "on_each_pair's_order": {"agree": 6, "disagree": 0}}, "HSE06-D3(BJ) against r²SCAN+rVV10": {"on_each_member's_sign": {"agree": 4, "disagree": 0}, "on_each_pair's_order": {"agree": 6, "disagree": 0}, "mean_difference": 0.0675, "mean_absolute_difference_as_percent_of_the_mean_size": 11.5, "mean_absolute_difference_in_changes_between_members_as_percent_of_their_mean_size": 8.1}, "rev-vdW-DF2 against r²SCAN+rVV10": {"on_each_member's_sign": {"agree": 4, "disagree": 0}, "on_each_pair's_order": {"agree": 6, "disagree": 0}, "mean_difference": 0.0525, "mean_absolute_difference_as_percent_of_the_mean_size": 8.9, "mean_absolute_difference_in_changes_between_members_as_percent_of_their_mean_size": 8.1}, "CCSD(T) on a cluster against r²SCAN+rVV10": {"on_each_member's_sign": {"agree": 4, "disagree": 0}, "on_each_pair's_order": {"agree": 6, "disagree": 0}, "mean_difference": 0.153, "mean_absolute_difference_as_percent_of_the_mean_size": 26.0, "mean_absolute_difference_in_changes_between_members_as_percent_of_their_mean_size": 14.0}, "RPBE against r²SCAN+rVV10": {"on_each_member's_sign": {"agree": 3, "disagree": 0, "too_close_to_tell": 1}, "on_each_pair's_order": {"agree": 6, "disagree": 0}, "mean_difference": 0.443, "mean_absolute_difference_as_percent_of_the_mean_size": 75.3, "mean_absolute_difference_in_changes_between_members_as_percent_of_their_mean_size": 54.0}, "ωB97M-V on a cluster against r²SCAN+rVV10": {"on_each_member's_sign": {"agree": 4, "disagree": 0}, "on_each_pair's_order": {"agree": 6, "disagree": 0}, "mean_difference": 0.108, "mean_absolute_difference_as_percent_of_the_mean_size": 18.3, "mean_absolute_difference_in_changes_between_members_as_percent_of_their_mean_size": 9.8}}}, {"quantity": "the reaction energy, in eV", "methods_and_checks": ["Plane-wave PAW DFT on slabs in VASP 6.6.1, with no zero-point terms. A learned potential proposed the structures, r²SCAN+rVV10 converged them, and any other method is a single point on those. Where 17 saddles from the same search were set against experiments, mostly for small molecules on silicon and metals, r²SCAN+rVV10's energy from the gas was off by 0.38 eV on average (70% of their mean size), and too low in 16. Against seven measured activation energies of eliminations from silanes, halodisilanes and germanes in the gas, r²SCAN+rVV10 with zero-point terms was off by 0.18 eV on average (8%), and missed our mark on the changes between like reactions (0.28 eV off, or about 100% of their mean size). On those molecules ωB97M-V (7%) and CCSD(T) (5%) met our marks. The highest step of one atom's removal didn't predict the measured activation energies of eight whole etches of Si and SiO₂, and missed our mark. Three of those, all by halogens or their atoms, had a stage for which no path to a stable product was found, and the other five were off by 0.8 eV on average (about 80%). These checks, and any counts of repeated searches, are from calculations in our DFT code, another code. The quickest 26 of 28 steps that were searched afresh in both codes had the same sort of outcome, though in one a search found only a part of the path. Their r²SCAN+rVV10 barriers and other energies differed by a mean 0.018 eV (under 2%), and by at most 0.05 eV but for two reaction energies (0.13 and 0.28 eV), whose searches probably found different products. The other 2 weren't compared. RPBE has no dispersion term, so can put a state that dispersion binds, as it does a large adsorbed molecule, far too high. The methods' agreement is therefore also counted without it. A value “on a cluster” is a hybrid's on the slab, corrected to the named method on a cluster that is cut from it, and so isn't independent of that hybrid's. A relay comes back unchanged, so it can't change this energy. Any differences here only show which forms of the surface and the product each case's search found."], "members": [{"member": "HF", "r²SCAN+rVV10": -0.4, "CCSD(T) on a cluster": -0.24, "HSE06-D3(BJ)": -0.23, "rev-vdW-DF2": -0.42, "RPBE": -0.33, "ωB97M-V on a cluster": -0.31}, {"member": "H₂O", "r²SCAN+rVV10": -0.4, "CCSD(T) on a cluster": -0.24, "HSE06-D3(BJ)": -0.22, "rev-vdW-DF2": -0.42, "RPBE": -0.33, "ωB97M-V on a cluster": -0.31}, {"member": "NH₃", "r²SCAN+rVV10": -0.4, "CCSD(T) on a cluster": -0.24, "HSE06-D3(BJ)": -0.23, "rev-vdW-DF2": -0.41, "RPBE": -0.32, "ωB97M-V on a cluster": -0.31}, {"member": "none", "r²SCAN+rVV10": -0.4, "CCSD(T) on a cluster": -0.24, "HSE06-D3(BJ)": -0.23, "rev-vdW-DF2": -0.42, "RPBE": -0.33, "ωB97M-V on a cluster": -0.31}], "agreement": {"margin": 0.03, "all methods but CCSD(T) on a cluster and RPBE and ωB97M-V on a cluster": {"on_each_member's_sign": {"agree": 4, "disagree": 0}, "on_each_pair's_order": {"agree": 0, "disagree": 0, "too_close_to_tell": 6}}, "all methods": {"on_each_member's_sign": {"agree": 4, "disagree": 0}, "on_each_pair's_order": {"agree": 0, "disagree": 0, "too_close_to_tell": 6}}, "HSE06-D3(BJ) against r²SCAN+rVV10": {"on_each_member's_sign": {"agree": 4, "disagree": 0}, "on_each_pair's_order": {"agree": 0, "disagree": 0, "too_close_to_tell": 6}, "mean_difference": 0.173, "mean_absolute_difference_as_percent_of_the_mean_size": 43.1, "mean_absolute_difference_in_changes_between_members_as_percent_of_their_mean_size": null}, "rev-vdW-DF2 against r²SCAN+rVV10": {"on_each_member's_sign": {"agree": 4, "disagree": 0}, "on_each_pair's_order": {"agree": 0, "disagree": 0, "too_close_to_tell": 6}, "mean_difference": -0.0175, "mean_absolute_difference_as_percent_of_the_mean_size": 4.4, "mean_absolute_difference_in_changes_between_members_as_percent_of_their_mean_size": null}, "CCSD(T) on a cluster against r²SCAN+rVV10": {"on_each_member's_sign": {"agree": 4, "disagree": 0}, "on_each_pair's_order": {"agree": 0, "disagree": 0, "too_close_to_tell": 6}, "mean_difference": 0.16, "mean_absolute_difference_as_percent_of_the_mean_size": 40.0, "mean_absolute_difference_in_changes_between_members_as_percent_of_their_mean_size": null}, "RPBE against r²SCAN+rVV10": {"on_each_member's_sign": {"agree": 4, "disagree": 0}, "on_each_pair's_order": {"agree": 0, "disagree": 0, "too_close_to_tell": 6}, "mean_difference": 0.0725, "mean_absolute_difference_as_percent_of_the_mean_size": 18.1, "mean_absolute_difference_in_changes_between_members_as_percent_of_their_mean_size": null}, "ωB97M-V on a cluster against r²SCAN+rVV10": {"on_each_member's_sign": {"agree": 4, "disagree": 0}, "on_each_pair's_order": {"agree": 0, "disagree": 0, "too_close_to_tell": 6}, "mean_difference": 0.09, "mean_absolute_difference_as_percent_of_the_mean_size": 22.5, "mean_absolute_difference_in_changes_between_members_as_percent_of_their_mean_size": null}}}]}